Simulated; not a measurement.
{"formula": "CeNi2As2", "space_group": "P4/nmm", "property": "phonon-limited electrical resistivity", "method": {"name": "An attempt at harmonic phonons and their coupling to each spin's electrons by linear response in PBEsol, without spin–orbit coupling", "program": "dft", "known_error": "It leaves out magnons and disorder of the spins, and in our tests it gave 0.24 to 0.79 times the measured resistivities of seven magnets that are ordered at 300 K, and Fe's current a polarisation of 21%, against 77% measured in a film (arXiv:2412.20531), but no crystal in those tests has f electrons among its bands."}, "notes": ["It's in PBEsol since we don't run r²SCAN's linear response on magnets.", "The remaining notes are on the crystal's structure and ground state.", "r²SCAN leaves the 4f electron of trivalent Ce at the Fermi level, which can make an insulator a metal. A partly filled 4f shell has several states in r²SCAN, and a calculation can end in one that is up to 0.1 eV per atom above the lowest.", "r²SCAN can give a metal moments that are too large, or that the real one lacks, and can choose the wrong order."], "caution": "The crystal's structure or ground state is in some doubt; see the notes after the results.", "values": {"resistivity_300K_microohm_cm": null}, "structure": {"origin_choice": 2, "cell": {"a": 4.221, "c": 9.289}, "sites": [["Ce", "2c", 0.25, 0.25, 0.2459], ["Ni", "2a", 0.75, 0.25, 0], ["Ni", "2c", 0.25, 0.25, 0.6151], ["As", "2b", 0.75, 0.25, 0.5], ["As", "2c", 0.25, 0.25, 0.8709]], "relaxed_in": "r²SCAN", "starting_structure": "a calculated one from the Materials Project"}, "ground_state": {"method": "r²SCAN", "program": "dft", "energy_above_hull_meV_per_atom": 0, "magnetic_order": "antiferromagnetic"}, "notes_on_the_results": {"notes": ["No value is given. PBEsol loses its moments, so the response would be of another state than the ground state's. Either state may be the real one. PBEsol treats the f electrons of Ce as ordinary band electrons, which is wrong where they are nearly localised.", "The remaining notes are on the crystal's structure and ground state.", "Learned potentials relaxed some other structures of this formula and put them higher, and DFT didn't calculate them, so one may still be lower.", "In its magnetic order, a distortion strains the crystal by up to 0.6% and shifts atoms by up to 0.03 Å, which is averaged out in the structure that is given."]}, "run_times": {"this_property": ["PBEsol single point (20 atoms, 36 k-points, spin-polarised): 33 s on 4 vCPUs (Intel Xeon).", "PBEsol single point (20 atoms, 300 k-points, spin-polarised): 60 s on 16 vCPUs (Intel Xeon).", "PBEsol relaxation, 3 runs (20 atoms): from 39 s (300 k-points, 3 steps) to 87 s (126 k-points, spin-polarised, 7 steps) on 16 vCPUs (Intel Xeon), summing to 2.9 min.", "Together these used 65 vCPU-minutes."]}}